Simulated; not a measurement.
{"formula": "Li3Tl3MgBr8", "space_group": "R-3m", "property": "electric field gradients and quadrupole couplings", "method": {"name": "r²SCAN+rVV10", "program": "dft", "known_error": "In our tests on 74 crystals, 83 quadrupole couplings of various elements lay typically 10% from the measured ones, and within 25% four times in five, though small ones can be far off."}, "notes": ["The gradients are for atoms at rest. Vzz is the tensor's principal value of largest size. A coupling is the size of eQVzz/h, for the isotope's tabulated quadrupole moment Q (Stone, IAEA, INDC(NDS)-0833, 2021). A site's number counts its element's sites in the structure's order.", "Spin–orbit coupling is left out, which can move the gradients at and beside Tl. In our tests it moved some heavy elements' by next to nothing, and Bi's in Bi₂Se₃ by over half.", "We haven't compared a gradient at Tl with measurement, so the known error doesn't cover it.", "The remaining notes are on the crystal's structure and ground state.", "Without spin–orbit coupling, the gap in r²SCAN+rVV10 of a halide of Tl or Pb is typically about 10% too narrow.", "With spin–orbit coupling a gap in r²SCAN+rVV10 is usually too narrow, so it needn't be nearer the real one than the gap without."], "caution": "Some of these results are doubtful; see the notes after them.", "values": {"sites": {"Li": {"Vzz_1e21_V_per_m2": 0.012, "asymmetry": 0.81, "isotope": "7Li", "quadrupole_coupling_size_MHz": 0.011, "highest_NQR_line_MHz": 0.006}, "Tl": {"Vzz_1e21_V_per_m2": -9.73, "asymmetry": 0.08}, "Mg": {"Vzz_1e21_V_per_m2": 0.152, "asymmetry": 0.0, "isotope": "25Mg", "quadrupole_coupling_size_MHz": 0.731, "highest_NQR_line_MHz": 0.219}, "Br1": {"Vzz_1e21_V_per_m2": 4.67, "asymmetry": 0.0, "Vzz_axis": "along c", "isotope": "79Br", "quadrupole_coupling_size_MHz": 34.8, "highest_NQR_line_MHz": 17.4}, "Br2": {"Vzz_1e21_V_per_m2": -4.04, "asymmetry": 0.7, "Vzz_axis": "at right angles to c", "isotope": "79Br", "quadrupole_coupling_size_MHz": 30.2, "highest_NQR_line_MHz": 16.3}}}, "structure": {"cell": {"a": 7.966, "c": 22.972}, "sites": [["Li", "9d", 0.5, 0, 0.5], ["Tl", "9e", 0.5, 0, 0], ["Mg", "3b", 0, 0, 0.5], ["Br", "6c", 0, 0, 0.2316], ["Br", "18h", 0.1636, 0.8364, 0.5646]], "relaxed_in": "r²SCAN+rVV10", "starting_structure": "a calculated one from the Alexandria database"}, "ground_state": {"method": "r²SCAN+rVV10", "program": "dft", "energy_above_hull_meV_per_atom": 43, "magnetic_order": "none"}, "notes_on_the_results": {"notes": ["By Löwdin's projections, Br1's p orbital along the axis of Vzz holds 1.81 electrons, and the two across it 1.87 each on average; Br2's p orbital along the axis of Vzz holds 1.88 electrons, and the two across it 1.86 each on average. These counts move charge from anions to cations, so they compare only between sites with like neighbours, and to about 0.03 electron. In our tests an imbalance of under 0.2 electron followed the gradient poorly.", "Where the asymmetry is near 1, Vzz's sign and axis say little."]}, "run_times": {"this_property": ["r²SCAN+rVV10 single point with electric field gradients (15 atoms, 100 k-points): 36 s on 4 vCPUs (Intel Xeon).", "r²SCAN+rVV10 single point (15 atoms, 100 k-points): 44 s on 4 vCPUs (Intel Xeon).", "Together these used 5.3 vCPU-minutes."]}}